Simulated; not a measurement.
{"formula": "Sr6PN2F3", "space_group": "C2/m", "property": "point defect", "of": {"defect": "F vacancy", "site": ["F", "4h", 0, 0.1994, 0.5]}, "method": {"name": "r²SCAN supercell at one k-point, searched from several starting structures in PBEsol, corrected for its size, and set against HSE06's band edges", "program": "VASP 6.6.1, with our DFT code for the band edges and the permittivity, and pydefect 0.10.1 for the correction", "known_error": "Seven anion vacancies' levels were 0.6 eV from measured ones on average; formation energies were 0.5 eV off for Schottky and Frenkel pairs, nearly all in halides, and a like calculation of neutral oxygen vacancies was 0.8 eV off."}, "notes": ["The remaining notes are on the crystal's structure and ground state.", "The gap in r²SCAN is typically 20 to 30% too narrow, by our tests."], "caution": "Some of these results are doubtful; see the notes after them.", "values": {"stable_charges": null, "transition_levels": null, "formation_energy_with_fermi_level_at_valence_band_top_eV": null, "formation_energy_with_fermi_level_in_mid_gap_eV": null}, "structure": {"cell": {"a": 6.83, "b": 12.098, "c": 6.581, "beta": 106.78}, "sites": [["Sr", "4i", 0.3114, 0, 0.7759], ["Sr", "8j", 0.2442, 0.1848, 0.2261], ["P", "2a", 0, 0, 0], ["N", "4g", 0, 0.3345, 0], ["F", "2d", 0, 0.5, 0.5], ["F", "4h", 0, 0.1994, 0.5]], "relaxed_in": "r²SCAN", "starting_structure": "a calculated one from the Alexandria database"}, "ground_state": {"method": "r²SCAN", "program": "our DFT code", "energy_above_hull_meV_per_atom": 91, "magnetic_order": "none"}, "notes_on_the_results": {"notes": ["By its imaginary polar vibration the perfect crystal would distort at 0 K, and these numbers are for the undistorted form.", "Charges from +1 to −1 were calculated, in a supercell of 48 atoms whose images lie 10.2 Å apart. There, at one mean-value k-point, away from Γ, VASP relaxed seven defect structures with PBEsol, and then, with r²SCAN, the best at each charge that the defect held. A relaxation stops, often at its first step in the second functional, once it is predicted to gain under 4 meV more in the first or 8 meV in the second, and that gain is counted. One that runs out of steps may have up to 50 meV left. The size correction (after Kumagai and Oba) uses a static permittivity taken as 26 to 142 by axis. In our DFT code's perturbation theory with r²SCAN a polar vibration is imaginary, at 74i cm⁻¹, so the crystal has no static permittivity of its own, and that vibration is taken as real and very soft. Of two sites it is on the one that is lowest at a charge of +1, by 0.10 eV in PBEsol. Its other charges were started only there, and on another site its levels may differ.", "The band edges are HSE06's, by our DFT code, 2.0 eV apart. Aligned by the mean electrostatic potential, HSE06's valence-band top lies 0.41 eV below r²SCAN's, and its conduction-band bottom 0.08 eV above r²SCAN's, whose gap is 1.47 eV with the supercell's settings. Unless it is said below, a deep level stays put while those edges move, so its depth changes by that edge's shift.", "The defect's levels aren't settled, since the perfect crystal itself gains by the distortion that the defect sets off.", "What follows is what came out all the same, and none of it is settled. Started from the distortion around one of the defect's states, the perfect supercell falls by 0.23 eV in PBEsol, and each state's energy may hold a gain of that kind. As the Fermi level rises through the gap, the defect's charge goes from +1 to 0, then −1. (+1/0) lies 0.91 eV above the valence-band top and 1.04 eV below the conduction-band bottom. (0/−1) lies 1.64 eV above the valence-band top and 0.32 eV below the conduction-band bottom.", "At a charge of +1, its 4 nearest Sr (at first 2.54 to 2.79 Å away) move about 0.15 Å outwards. At a charge of 0, with one unpaired electron and 40% of the atoms' spin on four Sr, its 4 nearest Sr (at first 2.54 to 2.79 Å away) move about 0.05 Å outwards. At a charge of −1, its 4 nearest Sr (at first 2.54 to 2.79 Å away) move about 0.05 Å outwards.", "Formation energy, not settled: −0.30 eV with the Fermi level in mid-gap (−1.21 eV at the valence-band top and −0.62 eV at the conduction-band bottom), under the conditions of growth that favour the defect most, with a chemical potential, counted from the element at 0 K, of −6.24 eV for F, in equilibrium with solid Sr₂NF (structure by analogy) and solid Sr₂N from the Materials Project. Under the conditions that favour it least, it costs 0.11 eV more. Where the energy is below zero, the defect would form until it had moved the Fermi level. These energies put the crystal 91 meV per atom above its competing phases of other formulas, so it is taken as level with them, which narrows the chemical potentials' range or fixes them.", "At a charge of +1 the defect can capture an electron from the conduction-band bottom, which frees 1.04 eV. Its luminescence isn't settled, since its levels aren't, so these numbers are only for information. The atoms then move, by 10.4 amu^½ Å in mass-weighted distance, and give 0.75 eV to phonons, so the emission peaks at 0.29 eV. Of that relaxation, 0.38 eV is the correction for the cell's size, mostly for the ions' polarisation beyond it. The motion and its forces are only those within the cell. By the forces that set off that motion, the phonons' mean energy is 22 meV, and so the Huang–Rhys factor is 34. That makes the band 0.30 eV wide at half its height in the cold, and 0.48 eV at 300 K. The two states' parabolas cross 0.03 eV up, which is the classical barrier to capture without light. Any error in HSE06's gap passes into these energies."]}, "run_times": {"this_property": ["Our DFT code, r²SCAN single point (12 atoms, 36 k-points): 12 s on 4 vCPUs (Intel Xeon).", "Our DFT code, HSE06 single point (12 atoms, 4×4×4 k-mesh): 2.1 min on 16 vCPUs (Intel Xeon).", "Our DFT code, r²SCAN single point with band energies (12 atoms, 80 k-points, bands at 4 k-points): 15 s on 4 vCPUs (Intel Xeon).", "Our DFT code, r²SCAN DFPT Γ-point phonons, permittivity and Born charges with their ground state (12 atoms, 4×4×4 k-mesh, further k-points of its own for the field's response): 51 s on 16 vCPUs (Intel Xeon).", "pydefect, finite-size charge corrections, 7 runs: 2 s each on 4 vCPUs (Intel Xeon), summing to 14 s.", "Its runs, timed or not, include those on the perfect crystal, and any on an element, but not those behind its hull of competing phases."]}}